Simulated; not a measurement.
{"series": "Loss of a proton from Fe(III) with 1 × ethylenediaminetetraacetate, at a net charge of q", "what_changes": "the net charge q, by protons", "about": "These values are gathered from the members' own records, and the series may have further members that aren't given here. A pair of members is compared in the methods that have both. The methods disagree on it if two put it in opposite orders, each by more than any stated margin, and it's otherwise too close to tell if one is within that margin. Signs are counted likewise. A percentage is null where the mean size is within the margin. Agreement between methods doesn't show that they're right.", "quantities": [{"quantity": "pKa, with 12 outer waters", "methods_and_checks": ["Single points in def2-TZVPD and SMD water, with any CCSD(T) in a local approximation (DLPNO) and near its basis limit, on B3LYP-D4's structures and vibrations of the lowest forms that a learned potential proposed, at 25 °C. Any CCSD(T) has ωB97M-V's outer waters. All methods share their arrangements, which scatter by about 6 kJ/mol a solute, so small differences between members may be chance. Against 183 pKa values of complexes and oxoacids that were measured, or follow from measured constants, ωB97M-V's values with 12 outer waters were 1.6 powers of ten off on average (26% of their mean size), with a mean error of −0.3. The other methods' average misses were: PBE0-D3(BJ) 2.2, r²SCAN-D4 2.6, CCSD(T) 2.1 (on 81). Between like-charged cases that differ only in the ion or the ligand, the 1548 changes were off by 55% of their measured mean size, and 90% of the 1221 of a power of ten or more had the right sign. Within one oxidation state, the 563 changes were off by 80% of their measured mean size, and 85% of the 362 of a power of ten or more had the right sign. The check of ωB97M-V, whose marks were 2 powers of ten, 50% and 85%, was missed. "], "members": [{"member": "q = 0", "note": "[Fe(C₁₀H₁₃N₂O₈)(H₂O)] ⇌ [Fe(C₁₀H₁₂N₂O₈)(H₂O)]⁻ + H⁺.", "ωB97M-V": -0.1, "PBE0-D3(BJ)": 0.0, "r²SCAN-D4": -0.1}, {"member": "q = −1", "note": "[Fe(C₁₀H₁₂N₂O₈)(H₂O)]⁻ ⇌ [Fe(C₁₀H₁₂N₂O₈)(OH)]²⁻ + H⁺.", "ωB97M-V": 10.6, "PBE0-D3(BJ)": 9.6, "r²SCAN-D4": 9.1}], "agreement": {"margin": 0.5, "all methods": {"on_each_member's_sign": {"agree": 1, "disagree": 0, "too_close_to_tell": 1}, "on_each_pair's_order": {"agree": 1, "disagree": 0}}, "PBE0-D3(BJ) against ωB97M-V": {"on_each_member's_sign": {"agree": 1, "disagree": 0, "too_close_to_tell": 1}, "on_each_pair's_order": {"agree": 1, "disagree": 0}, "mean_difference": -0.45, "mean_absolute_difference_as_percent_of_the_mean_size": 10.3, "mean_absolute_difference_in_changes_between_members_as_percent_of_their_mean_size": 10.3}, "r²SCAN-D4 against ωB97M-V": {"on_each_member's_sign": {"agree": 1, "disagree": 0, "too_close_to_tell": 1}, "on_each_pair's_order": {"agree": 1, "disagree": 0}, "mean_difference": -0.75, "mean_absolute_difference_as_percent_of_the_mean_size": 14.0, "mean_absolute_difference_in_changes_between_members_as_percent_of_their_mean_size": 14.0}}}, {"quantity": "pKa, with no outer waters", "methods_and_checks": ["Single points in def2-TZVPD and SMD water, with any CCSD(T) in a local approximation (DLPNO) and near its basis limit, on B3LYP-D4's structures and vibrations of the lowest forms that a learned potential proposed, at 25 °C. Each species' form was chosen by ωB97M-V, allowing for outer waters, and so needn't be its lowest without them, or in another method. Against 184 pKa values of complexes and oxoacids that were measured, or follow from measured constants, ωB97M-V's values with no outer waters were 3.7 powers of ten off on average (61% of their mean size), with a mean error of −1.6. The other methods' average misses were: PBE0-D3(BJ) 3.7, r²SCAN-D4 3.6, LC-ωPBE-D3(BJ) 3.8, CCSD(T) 4.3 (on 98). Between like-charged cases that differ only in the ion or the ligand, the 1583 changes were off by 91% of their measured mean size, and 87% of the 1256 of a power of ten or more had the right sign. Within one oxidation state, the 564 changes were off by 118% of their measured mean size, and 85% of the 363 of a power of ten or more had the right sign. The check of ωB97M-V, whose marks were 2 powers of ten, 50% and 85%, was missed. "], "members": [{"member": "q = 0", "note": "[Fe(C₁₀H₁₃N₂O₈)(H₂O)] ⇌ [Fe(C₁₀H₁₂N₂O₈)(H₂O)]⁻ + H⁺.", "ωB97M-V": -4.2, "PBE0-D3(BJ)": -0.6, "r²SCAN-D4": -2.9, "LC-ωPBE-D3(BJ)": -0.6}, {"member": "q = −1", "note": "[Fe(C₁₀H₁₂N₂O₈)(H₂O)]⁻ ⇌ [Fe(C₁₀H₁₂N₂O₈)(OH)]²⁻ + H⁺.", "ωB97M-V": 11.2, "PBE0-D3(BJ)": 14.2, "r²SCAN-D4": 12.8, "LC-ωPBE-D3(BJ)": 14.2}], "agreement": {"margin": 0.5, "all methods": {"on_each_member's_sign": {"agree": 2, "disagree": 0}, "on_each_pair's_order": {"agree": 1, "disagree": 0}}, "PBE0-D3(BJ) against ωB97M-V": {"on_each_member's_sign": {"agree": 2, "disagree": 0}, "on_each_pair's_order": {"agree": 1, "disagree": 0}, "mean_difference": 3.3, "mean_absolute_difference_as_percent_of_the_mean_size": 42.9, "mean_absolute_difference_in_changes_between_members_as_percent_of_their_mean_size": 3.9}, "r²SCAN-D4 against ωB97M-V": {"on_each_member's_sign": {"agree": 2, "disagree": 0}, "on_each_pair's_order": {"agree": 1, "disagree": 0}, "mean_difference": 1.45, "mean_absolute_difference_as_percent_of_the_mean_size": 18.8, "mean_absolute_difference_in_changes_between_members_as_percent_of_their_mean_size": 1.9}, "LC-ωPBE-D3(BJ) against ωB97M-V": {"on_each_member's_sign": {"agree": 2, "disagree": 0}, "on_each_pair's_order": {"agree": 1, "disagree": 0}, "mean_difference": 3.3, "mean_absolute_difference_as_percent_of_the_mean_size": 42.9, "mean_absolute_difference_in_changes_between_members_as_percent_of_their_mean_size": 3.9}}}]}